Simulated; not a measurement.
{"formula": "Hf2InN", "space_group": "R-3m", "property": "orbital make-up of the electronic states", "method": {"name": "r²SCAN, with Löwdin's projections of the states", "program": "our DFT code", "known_error": "In our tests on 61 crystals, our DFT code and VASP agreed within 0.05 eV on a centre and 1 point on a share nine times in ten, but another choice of orbitals often changes a share by 10 to 60% of itself, and typically moves a centre by 0.1 eV, or by 0.3 for an early metal's d and 0.7 for a metal's p."}, "notes": ["Our DFT code projects the states on free atoms' orbitals, made orthogonal by Löwdin's method, and our own script averages over energy, so counts and shares are approximate.", "A shell's centre is the mean energy of the middle 80% of its filled states, over all its element's atoms, and its marks are the means around their 10% and 90% points. Its count includes its share of the bonds, so a formally empty shell has one too.", "What a shell has below the lowest energy that is counted, as in the 2s bands of N, O and F, is left out, so its count can be short.", "Energies are from the Fermi level, and states are counted down to −12 eV, or −17 for In 5s. A shell may have gaps between its marks, so its centre is a mean and needn't be a level. Weight in a distant band can pull a mark far out, and the centre too.", "Densities of states are of both spins, and are converged to about 5%, except beside narrow peaks and in dips. Those at the Fermi level are averaged over about 0.1 eV, so beside a steep edge they take in its tail.", "The rest of the states lies in shells that aren't named, such as most elements' outer s, or in no orbital, as between the atoms. Most metals' empty p shells aren't projected on, so their neighbours' counts and shares take in part of that weight.", "These states are calculated without spin–orbit coupling, which would split Hf 5d and In 5p."], "caution": "The crystal's structure or ground state is in some doubt; see the notes after the results.", "values": {"filled_shells": {"Hf 5d": {"electrons_per_atom": 2.8, "centre_eV": -3.15, "lower_mark_eV": -6.8, "upper_mark_eV": -0.5}, "In 5s": {"electrons_per_atom": 1.1, "centre_eV": -6.2, "lower_mark_eV": -9.1, "upper_mark_eV": -2.9}, "In 5p": {"electrons_per_atom": 2.2, "centre_eV": -3.36, "lower_mark_eV": -7.5, "upper_mark_eV": -1.3}, "N 2p": {"electrons_per_atom": 4.0, "centre_eV": -6.02, "lower_mark_eV": -7.3, "upper_mark_eV": -4.7}}, "states_at_the_fermi_level_per_eV_per_atom": 0.35, "mean_states_per_eV_per_atom_in_ranges_from_the_fermi_level": {"−1.5 to 0 eV": 0.32, "−0.3 to 0 eV": 0.35, "0 to 0.3 eV": 0.36, "0 to 1.5 eV": 0.54}, "shares_at_the_fermi_level_percent": {"Hf 5d": 79, "In 5p": 10, "N 2p": 4, "In 5s": 1, "the rest": 5}, "states_at_the_fermi_level_per_eV_per_atom_of_its_element": {"Hf 5d": 0.55, "In 5s": 0.019, "In 5p": 0.14, "N 2p": 0.062}}, "structure": {"cell": {"a": 3.226, "c": 22.306}, "sites": [["Hf", "6c", 0, 0, 0.2229], ["In", "3a", 0, 0, 0], ["N", "3b", 0, 0, 0.5]], "relaxed_in": "r²SCAN", "starting_structure": "a calculated one from the Alexandria database"}, "ground_state": {"method": "r²SCAN", "program": "our DFT code", "energy_above_hull_meV_per_atom": 43, "magnetic_order": "none"}, "notes_on_the_results": {"notes": ["Within 1.5 eV of the Fermi level the density of states, per eV and atom and averaged over about 0.1 eV, is highest (0.97) at the upper end of that range. Within 1.5 eV of the Fermi level it is lowest (0.22) at −0.65 eV.", "The remaining notes are on the crystal's structure and ground state.", "The crystal lies 43 meV per atom above another structure of this formula, one built by analogy with a form of Zr₂InN, in space group P6_3/mmc."]}, "run_times": {"this_property": ["Our DFT code, r²SCAN single point with density of states (4 atoms, 13×13×13 k-mesh, 24×24×24 k-mesh for the density of states): 24 s on 16 vCPUs (AMD EPYC)."]}}